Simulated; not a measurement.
{"formula": "Ba3PbBr8", "space_group": "I4/mmm", "property": "relaxed structure and formation energy", "method": {"name": "r²SCAN+rVV10", "program": "dft"}, "notes": ["A learned potential took the relaxation's first steps, and DFT finished it. No distortion of lower symmetry was looked for, except any that an order of spins or orbitals brings, so the crystal may be unstable against one.", "The values with spin–orbit coupling rest on a further run, with no atom moved. All the others leave it out. In our tests on four compounds of Pb, formation energies lay 0.12 eV per atom below measured enthalpies on average without the coupling, and 0.03 below with it.", "The hull is built from a list of measured and predicted phases of these elements, in the same method. Most of those were relaxed by a learned potential and then loosely by DFT, which in a few left the potential's cell as it was.", "Without spin–orbit coupling, which lowers free atoms of Tl, Pb, Bi and Po, the cohesive energy is too high.", "A label such as Ba1 counts that element's sites, in the structure's order.", "The formation energy is relative to bcc Ba, fcc Pb and solid Br₂.", "Our list of phases has no other structure of this formula, so none was compared.", "Without spin–orbit coupling, the gap in r²SCAN+rVV10 of a halide of Tl or Pb is typically about 10% too narrow.", "With spin–orbit coupling a gap in r²SCAN+rVV10 is usually too narrow, so it needn't be nearer the real one than the gap without."], "values": {"formation_energy_eV_per_atom": -2.146, "energy_above_hull_meV_per_atom": 35, "cohesive_energy_eV_per_atom": 3.95, "band_gap_eV": 4.01, "gap_is_direct": false, "least_direct_gap_eV": 4.04, "density_g_per_cm3": 4.81, "volume_Å3_per_atom": 36.22, "magnetic_order": "none", "formation_energy_with_spin_orbit_eV_per_atom": -2.118, "band_gap_with_spin_orbit_eV": 3.25, "least_direct_gap_with_spin_orbit_eV": 3.25, "dimensions_of_bonding": 3, "is_polar": false, "nearest_neighbours_Å": {"Pb–Br": 3.21, "Ba–Br": 3.3}, "neighbours": {"Ba1": "8 Br at 3.31 Å [BaBr₈ cube]", "Ba2": "8 Br at 3.30 Å [BaBr₈ cube]", "Pb": "8 Br at 3.21 Å [PbBr₈ cube]", "Br": "1 Pb at 3.21 Å and 3 Ba (2 at 3.30 and 1 at 3.31 Å)"}, "lowest_mixture_of_other_formulas": [{"formula": "BaBr2", "space_group": "Pnma", "share_of_atoms": 0.75, "formation_energy_eV_per_atom": -2.556, "structure_is_from": "the Materials Project"}, {"formula": "PbBr2", "space_group": "Pnma", "share_of_atoms": 0.25, "formation_energy_eV_per_atom": -1.055, "structure_is_from": "the Materials Project"}], "energy_above_that_mixture_meV_per_atom": 35}, "structure": {"cell": {"a": 7.578, "c": 15.139}, "sites": [["Ba", "2a", 0, 0, 0], ["Ba", "4d", 0, 0.5, 0.25], ["Pb", "2b", 0, 0, 0.5], ["Br", "16m", 0.2442, 0.2442, 0.3776]], "relaxed_in": "r²SCAN+rVV10", "before_relaxation": {"source": "a calculated one, made by putting other elements into a structure from the Materials Project or the Crystallography Open Database and relaxing it with the learned potential PET-OMat", "space_group": "I4/mmm", "cell": {"a": 7.71, "c": 15.407}, "sites": [["Ba", "2a", 0, 0, 0], ["Ba", "4d", 0, 0.5, 0.25], ["Pb", "2b", 0, 0, 0.5], ["Br", "16m", 0.2437, 0.2437, 0.3776]]}}, "notes_on_the_results": {"notes": ["Through its 8 Br, each Ba shares edges with 8 Ba and 4 Pb. Through its 8 Br, Pb shares edges with 12 Ba.", "No moments survive from a start with parallel spins.", "The band gap is indirect, from Γ to a point near k = (0.52, 0, 0). The least direct gap lies at Γ. Here k is in the reciprocal axes of the conventional cell."], "on_the_method": {"known_error": "On compounds with a large volume per atom in our tests, it missed measured formation enthalpies by 0.06 eV per atom and volumes by 1.7% on average. Its competing phases and elements may have used any of our builds. Put on one zero, their energies agreed within 0.13 meV per atom in nine of ten, but about one magnetic run in fifty ended in another state."}}, "run_times": {"relaxation_and_ground_state": ["r²SCAN+rVV10 single point, 2 runs (12 atoms): 5 s (16 k-points) and 23 s (3×3×3 k-mesh, spin-polarised) on 4 vCPUs.", "r²SCAN+rVV10 relaxation (12 atoms, 3×3×3 k-mesh, 4 steps): 15 s on 4 vCPUs (Intel Xeon).", "r²SCAN+rVV10 relaxation (12 atoms, 5×5×5 k-mesh, 2 steps): 8 s on 16 vCPUs (Intel Xeon).", "r²SCAN+rVV10 single point with band energies, 2 runs (12 atoms, 3×3×3 k-mesh): 9 s (bands at 41 k-points) and 11 s (bands at 38 k-points) on 16 vCPUs (Intel Xeon).", "r²SCAN+rVV10 single point with band energies (12 atoms, 3×3×3 k-mesh, bands at 5 k-points): 18 s on 4 vCPUs (Intel Xeon).", "r²SCAN+rVV10+SOC single point with band energies, 2 runs (12 atoms, 16 k-points): 8 s (bands at 9 k-points) and 29 s (with a search for the band edges over many further k-points) on 16 vCPUs.", "Together these used 21 vCPU-minutes."]}}